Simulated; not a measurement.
{"film": "Rh", "face": "Rh(111)", "precursor": "Rh(hfac)(CO)2", "co_reactants": ["NH3", "H2"], "abbreviations": {"Hhfac": "hexafluoroacetylacetone (enol), C5H2O2F6", "hfac": "hexafluoroacetylacetonate, C5HO2F6"}, "about": "A calculated cycle of thermal atomic layer deposition (ALD), in growth on one face of the film itself, so it says nothing of nucleation on another material. Its values are calculated, and use a measurement only where they say so. The precursor and the process may never have been tried, and volatility wasn't calculated. * marks an adsorbed species, (g) a gas and (s) a solid. Formulas show which atoms are joined, and no multiple bonds.", "caveat": "In rev-vdW-DF2's tests of this slab with Cl, CO and an adatom, a finer k-mesh than the energies' moved an energy of adsorption by up to 0.01 eV (0.6%), a wider cell (where the site was the same) by 0.04 eV (2.1%), and more held layers by 0.06 eV (3.0%), where the percentages are of those energies' mean size. The clean slab has no moment in rev-vdW-DF2, but r²SCAN+rVV10 has a magnetic state that is 3 meV an atom lower, which isn't used.", "series": ["Thermal ALD on Rh(111) with NH3 and then H2, in which the metal's precursor changes", "Thermal ALD on Rh(111) from Rh(hfac)(CO)2, in which the co-reactant changes", "Thermal ALD from Rh(hfac)(CO)2 and NH3 and then H2, in which the film or its face changes"], "conditions": "Rh(hfac)(CO)2 at 10 Pa for 2 s, then NH3 at 100 Pa for 10 s, then H2 at 100 Pa for 10 s, each followed by 5 s in vacuum.", "method": {"slab": "The slab was cut from the crystal at rev-vdW-DF2's lattice (a = 3.811 Å), and is 6.6 Å thick, with its lowest 50% of atoms held.", "dft": "Plane-wave PAW DFT in our DFT code. Each adsorbed fragment and each step was calculated alone on a slab about 11 to 14 Å wide. Learned potentials proposed poses and paths, and rev-vdW-DF2 gave the structures and the adsorbates' harmonic vibrations. r²SCAN+rVV10, optB88-vdW and RPBE are single points on those. optB88-vdW is close kin to rev-vdW-DF2, so their agreement shows little. RPBE has no dispersion, and can leave a molecule unbound on those structures, which acts as a false barrier to its landing, so its kinetics means little for bulky precursors.", "network": "The steps were listed by rule: the loss of each ligand, the scissions of small fragments, chosen transfers of H and of ligands, and the ways to volatile products. A step outside that list may be faster. A metal complex or silane that any of our cycles doses is taken only in the pose in which it lands, even where a step makes it on the face. Some have a form that is lower by 0.2 to about 2 eV, so such a step can be far too slow. A larger ligand breaks down only by the one or two routes that a rough search with the learned potential PET-MAD found easiest, and takes H in one order. That choice matters: for one Ru precursor, adding other cycles' carbon fragments cut the growth 7 to 600 times, and the precursor's own deposition thousands of times.", "rates": "Harmonic transition-state theory, on the adsorbates' own modes less a saddle's lowest, with those under 50 cm⁻¹ raised to that, and ideal gases with their full entropy. There's no tunnelling, and equivalent paths count once. Diffusion and a molecule's landing in its adsorbed state are assumed to have no barrier. An atom joins or leaves a solid, with no barrier, as a bare adatom. On a flat face a lone one usually lies well above the solid, so the last ligand may leave more easily at a real step or island. A metal atom can also do so with one of the face's O, as at a kink, and in a further run with one halogen. Either can give etching, which may or may not be real. Where DFT's layers of a compound film's own elements, or of Al or Zn, gather into islands, atoms also pass straight between those and the solids, which can speed etching as well as growth, though a step's values are a lone adatom's. Other atoms first have to leave theirs.", "simulation": "Our own mean-field rate equations, with 15 sites a nm² and nothing fitted to measurements, ran from the clean face for up to 100 cycles. Residues can go on building up for thousands, so even a growth that isn't marked as still changing may later fall, or stop. By-products never return, one with a metal, Si or B but no C or H leaves no faster than its vapour pressure in that functional allows (where it isn't also a reactant, and the calculated solids and 100 Pa of O2 can make it up; RPBE's is often many powers of ten above the others', and can give false etching), and the face keeps its structure. In a cycle, residues stay on top and block the face, and a solid that their chemical potentials favour is only noted. The precursor was also run by itself, on the steps that all its cycles on this face share, and once more with its metal's carbides, nitrides, oxides and phosphides free to grow and one atomic layer of the film within reach. Any carbon of its own can also become graphite, with no barrier, in a third such run, and in no other. In those three its own O, and its N except on a nitride, are crowded as its other fragments are. No other solid has a surface of its own, so the model can miss the growth of an oxide that ends a real window. The cycles ended sooner only where they repeated exactly, or were very slow to integrate. Any others are marked as still changing if their deposit varied by over 5% plus 0.005 atoms a nm² in the last 30, unless they swing. A swing's mean can depend on the time steps. Bare foreign adatoms that are under 1e-20 a site name no solid, unless the face also holds islands of them, or bare carbon chains.", "crowding": "A fragment's binding weakens as in DFT's layers of it, or of one with the same two or more atoms other than H, and steeply beyond the densest, which a small cell can make too sharp for a large ligand. Any other, and NH3, is raised by the layer's spreading pressure times its van der Waals footprint, and if it's volatile by at most its binding. Any attraction in DFT's layers is left out, unless single atoms gather into islands. A gas with a calculated vapour pressure counts as volatile above 1e-4 Pa, a sharp switch that can itself start or stop the growth. Only this cycle's own layers lend their curves, so another cycle on this face may crowd the same fragment differently. A molecule that may lie on top of the layer takes almost no room, so one that evaporates slowly can pile up past a layer. A metal complex's saddle is raised as its reactants are, and any other by the mean of its two sides. There are no hydrogen bonds between unlike species, so NH3 and H2O are hindered too much. In 5678 of our rev-vdW-DF2 calculations of a fragment or a saddle in a layer of another, made after this rule was chosen, the mean rise was 0.52 eV, and 0.80 eV by this rule, whose mean error was 0.50 eV (77% of the rises' mean size). 40% of those layers were of O, CO, Cl or F, and 75% on pure metals. A full layer can jam, since a step's products need their whole size in it, which can give a false lack of growth. Growth can be very sensitive to those sizes: making one residue 7% smaller cut one cycle's a hundredfold, and giving fragments that differ only in H their own sizes, in place of one, moved some onsets by over 200 K, in several functionals alike. The model also assumes that H crowds only H, that bare metal atoms crowd only each other, that a co-reactant's own O, N, halogen, Si, B, Al or Zn species crowd only each other (but for O beside a halide or oxide precursor), and that all the rest crowd each other. In DFT's layers those groups do crowd each other. The assumption stands in for a real layer's defects and for reactions on top of it, so the groups' amounts can add up to more than a real face holds. One further run has a single group. Where a layer was calculated in two cells, and its lone fragment binds more strongly in the wider one than in the narrower, that gain is left out, as is any smaller repulsion."}, "checks_against_measurements": ["This model missed our pass mark against published processes (70% of each outcome right, and temperatures within 50 K, better than guessing their median and 75% in order). So did an earlier version, whose cases guided its changes. It ran at its own doses, on flat faces, and is fitted to no case, but wasn't built blind to any. Growth counted, self-limited or not, at any temperature that the paper tried, unless one foreign solid stayed favoured. The figures are rev-vdW-DF2's. Its new cases are too few for a pass. Of 6 processes that grew the metal, it grew it in 3, but all of those are just old cases with one more dose. In 6 that grew an oxide or a nitride, it grew no metal, but nothing else either. For 7 precursors, its temperatures of decomposition were a mean 219 K from the published ones (42% of the absolute temperature; +162 K with its sign), or 120 K (23%; +40 K) if their carbon can become graphite, against 85 K for guessing their median. Many of the published ones are only upper bounds, and one is disputed. On the old cases, which are no test of the changes, it grew the metal in 19 of the 24 that did (RPBE in 4, and rev-vdW-DF2 in 2 if every adsorbate crowds every other), and wrongly in 3 of the 11 that didn't. It was off by 78 K (16%; +58 K) in 18 lowest reported temperatures of growth, against 47 K for guessing, and by 267 K (50%; +255 K) in 8 of decomposition, or 126 K (24%; +37 K) with graphite, against 86 K. Temperatures outside 50 to 650 °C count as those ends, and without graphite 9 of the 15 precursors didn't decompose below 650 °C. Most of the processes that grew the metal burn the ligands of Ru, Rh or Ir, and none confirms the model's growth from a chloride, or of a silicide or an aluminide.", "Against the tabulated enthalpies of 26 whole reactions of 12 precursors (halides, carbonyls and RuO₄), for each molecule of precursor, the mean absolute error was 1.57 eV (47% of the mean size) in rev-vdW-DF2, 1.59 (47%) in r²SCAN+rVV10, 1.94 (57%) in optB88-vdW and 1.76 (52%) in RPBE. Every one was too far uphill in every method, so the methods' spread doesn't show this error. VASP repeated three of them in all but RPBE, and was a further 0.05 to 0.36 eV uphill (2% to 13% of the error). In rev-vdW-DF2, 93 differences between them of over 0.3 eV (5.1 on average) were 15% off, and 95% had the right sign. So rev-vdW-DF2 missed our pass mark (0.5 eV and 15%). For 3 that burn two precursors' ligands, the mean absolute error was 5.53 eV (8.9% of the mean size) in rev-vdW-DF2, 4.46 (7.1%) in r²SCAN+rVV10, 5.67 (9.1%) in optB88-vdW and 4.88 (7.8%) in RPBE. So rev-vdW-DF2 missed our pass mark (the same).", "Against 15 barriers of small molecules on Ru, Rh, Ir and NiAl, derived from measurements (three are those of functionals that match molecular beams, one of them RPBE), the mean absolute error was 0.41 eV (46% of the mean size) in rev-vdW-DF2, 0.50 (55%) in r²SCAN+rVV10, 0.35 (39%) in optB88-vdW and 0.16 (18%) in RPBE. On average rev-vdW-DF2 put the 7 from the gas 0.56 eV (77%) too low, the 5 splittings on the surface 0.29 eV (31%) too low and the 3 recombinations 0.28 eV (22%) too high. In rev-vdW-DF2, 29 differences between them of over 0.2 eV (0.87 on average) were 58% off, and 86% had the right sign. So rev-vdW-DF2 missed our pass mark (0.2 eV and 25%, with differences under 50% off and 85% right in sign). RPBE met it. Trends between faces are barely tested. No measured case had a halogen, a precursor or a large ligand, or was on Mo or a silicide.", "Against 9 binding energies of H, O and small molecules on Ru, Rh and Ir, derived from measurements, the mean absolute error was 0.33 eV (29% of the mean size) in rev-vdW-DF2, 0.49 (43%) in r²SCAN+rVV10, 0.33 (29%) in optB88-vdW and 0.29 (25%) in RPBE. In rev-vdW-DF2, all of them were too strong. RPBE's error is mostly that of NH₃ and two alkanes, which it binds too weakly or not at all. In rev-vdW-DF2, 7 differences between them of over 0.2 eV (0.61 on average) were 25% off, and 100% had the right sign. So rev-vdW-DF2 missed our pass mark (0.2 eV and 25%, with differences under 50% off and 85% right in sign). Trends between faces are barely tested. No measured case had a halogen, a precursor or a large ligand, or was on Mo or a compound."], "this_network": {"fragments": 69, "steps": {"with a saddle": 108, "with an estimated top": 1, "dropped, since a fragment of theirs falls apart by itself": 1}, "layers": 18}, "how_steps_are_given": "Each functional's list is the reaction energy and the barrier (electronic, in eV), and log10 of the rate constant per second at 200, 300 and 400 °C. All are for the bare face, and count from reactants that lie apart, so crowding changes them. A rate is the constant times each reactant's coverage, and a landing's is for one site at its dose's pressure. The bonds and the prefactor are rev-vdW-DF2's, and the prefactor goes with the electronic barrier at 300 °C. The lists of fastest steps rank only scissions, chosen transfers and desorption, and not additions or most other reverse steps, which may be faster.", "cycle": {"simulation": "rev-vdW-DF2's at 300 °C", "outcome": "self-limited growth", "its last cycle's balance for each Rh atom, to two figures, without traces but with side reactions, which an endless supply of gas can make huge": "Rh(hfac)(CO)2(g) + 1.4 H2(g) + 1.5 NH3(g) → Rh(s) + 0.89 CF3CHO(g) + 1.5 HCN(g) + 3.1 CO(g) + 0.64 CH4(g) + 3.3 HF(g)", "route": "One closed route along that cycle's net flows, for one unit of Rh. Others run beside it, so its net reaction needn't be the balance. On balance this route takes up no H2.", "net": {"reaction": "Rh(hfac)(CO)2(g) + 11/6 NH3(g) → Rh(s) + CF3CHO(g) + 11/6 HCN(g) + 3 CO(g) + 1/6 CH4(g) + 3 HF(g)", "electronic energy, and free energy at 200, 300 and 400 °C with each gas at 1 bar, in eV": {"rev-vdW-DF2": [4.85, -0.33, -1.29, -2.26], "r²SCAN+rVV10": [5.54, 0.37, -0.6, -1.56], "optB88-vdW": [4.67, -0.5, -1.47, -2.43], "RPBE": [3.8, -1.37, -2.34, -3.3]}, "agreement": "The functionals agree on the sign at 300 °C, where they differ by up to 1.74 eV, or 122% of its mean size.", "by_other_methods": {"about": "Enthalpy at 298 K, partly from measurement. The gases and the solid's free atoms are in each method, in Gaussians, with rev-vdW-DF2's vibrations. The atoms condense by their elements' measured enthalpies of sublimation (CRC Handbook, 2000), and a compound forms from its elements in rev-vdW-DF2. It has no spin–orbit coupling, whose lowering of a heavy atom would put deposition further downhill. No rate or simulation uses it. Against the tabulated enthalpies of 12 reductions of gaseous halides and oxides by H₂, the mean absolute error was 0.46 eV (20% of the mean size) in ωB97M-V, 0.55 (23%) in ωB97M(2) and 0.35 (15%) in CCSD(T). So ωB97M-V missed our pass mark (0.5 eV and 15%). On the 26 reactions by which the slabs' methods were checked, the mean absolute error was 0.72 eV (21% of the mean size) in ωB97M-V, 0.85 (25%) in ωB97M(2) and 0.32 (9.4%) in CCSD(T). On the 3 that burn ligands, the mean absolute error was 1.68 eV (2.7% of the mean size) in ωB97M-V, 1.68 (2.7%) in ωB97M(2) and 0.32 (2.1%) in CCSD(T) (on the 1 that gave a value). No scored case had Rh or Ir.", "enthalpy_at_25_°C_eV": {"CCSD(T)": 2.57, "ωB97M-V": 2.74, "ωB97M(2)": 3.01}}}, "doses": [{"dose": "Rh(hfac)(CO)2", "sum": "Rh(hfac)(CO)2(g) → Rh(s) + CF3CHO(g) + 1/2 CF3* + 3 CO(g) + 3/2 CF*", "steps": [{"step": "Rh(hfac)(CO)2(g) → Rh(hfac)(CO)2*", "rev-vdW-DF2": [-3.38, 0.0, 3.6, 3.6, 3.5], "r²SCAN+rVV10": [-4.25, 0.0, 3.6, 3.6, 3.5], "optB88-vdW": [-3.41, 0.0, 3.6, 3.6, 3.5], "RPBE": [-0.41, 0.0, 1.5, 0.8, 0.3]}, {"step": "Rh(hfac)(CO)2* → Rh(CO)2* + hfac*", "rev-vdW-DF2": [0.13, 0.87, 3.9, 5.5, 6.6], "r²SCAN+rVV10": [0.09, 0.89, 3.7, 5.3, 6.4], "optB88-vdW": [0.23, 0.9, 3.6, 5.2, 6.4], "RPBE": [0.11, 0.88, 3.8, 5.4, 6.5], "bonds_at_the_saddle": "Rh–O 2.37 Å", "log10_prefactor": 13.1}, {"step": "hfac* → CHC(CF3)O* + CF3CO*", "rev-vdW-DF2": [-0.02, 0.72, 6.4, 7.7, 8.6], "r²SCAN+rVV10": [-0.02, 0.78, 5.7, 7.1, 8.1], "optB88-vdW": [0.06, 0.77, 5.8, 7.2, 8.2], "RPBE": [-0.26, 0.6, 7.7, 8.8, 9.5], "bonds_at_the_saddle": "C–C 1.93 Å", "log10_prefactor": 14.0}, {"step": "CHC(CF3)O* → CC(CF3)O* + H*", "rev-vdW-DF2": [-0.05, 0.52, 8.6, 9.4, 10.0], "r²SCAN+rVV10": [-0.11, 0.52, 8.7, 9.5, 10.0], "optB88-vdW": [0.02, 0.59, 7.9, 8.8, 9.5], "RPBE": [-0.01, 0.57, 8.1, 9.0, 9.6], "bonds_at_the_saddle": "C–H 1.61 Å", "log10_prefactor": 14.0}, {"step": "CC(CF3)O* → CF3CO* + C*", "rev-vdW-DF2": [-0.1, 0.69, 6.0, 7.2, 8.1], "r²SCAN+rVV10": [-0.23, 0.67, 6.2, 7.4, 8.2], "optB88-vdW": [-0.08, 0.71, 5.8, 7.0, 7.9], "RPBE": [0.02, 0.7, 5.9, 7.1, 8.0], "bonds_at_the_saddle": "C–C 2.03 Å", "log10_prefactor": 13.3}, {"step": "CF3CO* + H* → CF3CHO*", "rev-vdW-DF2": [0.45, 0.7, 4.9, 6.3, 7.2], "r²SCAN+rVV10": [0.49, 0.74, 4.5, 5.9, 6.9], "optB88-vdW": [0.36, 0.69, 5.0, 6.3, 7.3], "RPBE": [0.43, 0.67, 5.2, 6.5, 7.4], "bonds_at_the_saddle": "C–H 1.38 Å", "log10_prefactor": 12.4}, {"step": "CF3CHO* → CF3CHO(g)", "rev-vdW-DF2": [1.24, 1.24, 5.6, 7.7, 9.2], "r²SCAN+rVV10": [1.63, 1.63, 1.5, 4.4, 6.4], "optB88-vdW": [1.29, 1.29, 5.1, 7.4, 8.9], "RPBE": [0.15, 0.15, 13.0, 13.1, 13.1], "log10_prefactor": 18.7}, {"step": "CF3CO* → CF3* + CO*", "rev-vdW-DF2": [-0.88, 1.38, -0.8, 1.7, 3.5], "r²SCAN+rVV10": [-0.92, 1.41, -1.0, 1.5, 3.3], "optB88-vdW": [-0.89, 1.4, -0.9, 1.6, 3.4], "RPBE": [-0.99, 1.37, -0.7, 1.8, 3.6], "bonds_at_the_saddle": "C–C 2.02 Å", "log10_prefactor": 13.9}, {"step": "Rh(CO)2* → Rh(CO)* + CO*", "rev-vdW-DF2": [0.16, 0.29, 10.0, 10.6, 11.0], "r²SCAN+rVV10": [0.25, 0.35, 9.4, 10.1, 10.5], "optB88-vdW": [0.13, 0.24, 10.6, 11.0, 11.4], "RPBE": [0.0, 0.12, 11.8, 12.0, 12.2], "bonds_at_the_saddle": "Rh–O 3.14 Å", "log10_prefactor": 13.1}, {"step": "CF3* → CF2* + F*", "times": "1/2", "rev-vdW-DF2": [-0.09, 0.35, 9.2, 9.8, 10.3], "r²SCAN+rVV10": [-0.21, 0.34, 9.3, 9.9, 10.3], "optB88-vdW": [-0.09, 0.34, 9.3, 9.9, 10.4], "RPBE": [0.11, 0.45, 8.1, 8.9, 9.5], "bonds_at_the_saddle": "C–F 1.94 Å", "log10_prefactor": 12.9}, {"step": "Rh(CO)* → Rh* + CO*", "rev-vdW-DF2": [0.14, 0.35, 9.2, 9.9, 10.3], "r²SCAN+rVV10": [0.17, 0.31, 9.6, 10.2, 10.6], "optB88-vdW": [0.18, 0.34, 9.3, 9.9, 10.4], "RPBE": [0.25, 0.42, 8.5, 9.3, 9.8], "bonds_at_the_saddle": "Rh–C 2.54 Å", "log10_prefactor": 12.9}, {"step": "CF2* → CF* + F*", "times": "1/2", "rev-vdW-DF2": [-0.68, 0.38, 9.0, 9.7, 10.2], "r²SCAN+rVV10": [-0.83, 0.38, 9.0, 9.7, 10.2], "optB88-vdW": [-0.67, 0.36, 9.2, 9.8, 10.3], "RPBE": [-0.57, 0.43, 8.5, 9.2, 9.8], "bonds_at_the_saddle": "F–C 1.85 Å", "log10_prefactor": 13.0}, {"step": "CO* → CO(g)", "times": "3", "rev-vdW-DF2": [2.1, 2.1, -5.7, -1.9, 0.7], "r²SCAN+rVV10": [2.3, 2.3, -7.8, -3.7, -0.8], "optB88-vdW": [2.0, 2.0, -4.6, -1.0, 1.5], "RPBE": [1.58, 1.58, -0.2, 2.7, 4.6], "log10_prefactor": 16.6}, {"step": "C* + F* → CF*", "rev-vdW-DF2": [-0.44, 1.05, 1.6, 3.5, 4.9], "r²SCAN+rVV10": [-0.21, 1.28, -0.8, 1.5, 3.2], "optB88-vdW": [-0.41, 1.06, 1.5, 3.4, 4.8], "RPBE": [-0.61, 0.95, 2.6, 4.4, 5.6], "bonds_at_the_saddle": "C–F 1.92 Å", "log10_prefactor": 12.8}, {"step": "Rh* → Rh(s)", "reaction_energy_eV": {"rev-vdW-DF2": -1.55, "r²SCAN+rVV10": -1.62, "optB88-vdW": -1.47, "RPBE": -1.36}}]}, {"dose": "NH3", "sum": "1/2 CF3* + 11/6 NH3(g) + 3/2 CF* → 11/6 HCN(g) + 1/3 H2(g) + 3 HF(g) + 1/6 C*", "steps": [{"step": "CF3* → CF2* + F*", "times": "1/2", "values": "as above"}, {"step": "CF2* → CF* + F*", "times": "1/2", "values": "as above"}, {"step": "NH3(g) → NH3*", "times": "11/6", "rev-vdW-DF2": [-1.14, 0.0, 5.3, 5.2, 5.2], "r²SCAN+rVV10": [-1.26, 0.0, 5.3, 5.2, 5.2], "optB88-vdW": [-1.13, 0.0, 5.3, 5.2, 5.2], "RPBE": [-0.59, 0.0, 5.3, 5.2, 5.2]}, {"step": "CF* → C* + F*", "times": "2", "rev-vdW-DF2": [0.44, 1.49, -2.4, 0.3, 2.2], "r²SCAN+rVV10": [0.21, 1.49, -2.4, 0.3, 2.2], "optB88-vdW": [0.41, 1.47, -2.2, 0.5, 2.4], "RPBE": [0.61, 1.56, -3.2, -0.3, 1.7], "bonds_at_the_saddle": "C–F 1.92 Å", "log10_prefactor": 13.4}, {"step": "NH3* + F* → NH2* + HF*", "times": "11/6", "rev-vdW-DF2": [0.34, 0.67, 6.0, 7.1, 7.8], "r²SCAN+rVV10": [0.51, 0.77, 5.0, 6.2, 7.1], "optB88-vdW": [0.39, 0.71, 5.6, 6.7, 7.5], "RPBE": [0.16, 0.64, 6.3, 7.3, 8.0], "bonds_at_the_saddle": "N–H 1.60 Å, H–F 1.01 Å", "log10_prefactor": 13.0}, {"step": "NH2* → NH* + H*", "times": "11/6", "rev-vdW-DF2": [-0.28, 0.91, 5.2, 6.6, 7.6], "r²SCAN+rVV10": [-0.34, 0.91, 5.1, 6.5, 7.6], "optB88-vdW": [-0.22, 0.98, 4.4, 6.0, 7.1], "RPBE": [-0.19, 1.01, 4.0, 5.7, 6.8], "bonds_at_the_saddle": "N–H 1.41 Å", "log10_prefactor": 14.6}, {"step": "NH* → H* + N*", "times": "11/6", "rev-vdW-DF2": [0.08, 1.17, 2.4, 4.3, 5.7], "r²SCAN+rVV10": [-0.01, 1.18, 2.2, 4.2, 5.6], "optB88-vdW": [0.15, 1.23, 1.8, 3.8, 5.3], "RPBE": [0.13, 1.2, 2.0, 4.0, 5.4], "bonds_at_the_saddle": "N–H 1.46 Å", "log10_prefactor": 14.6}, {"step": "C* + N* → CN*", "times": "11/6", "rev-vdW-DF2": [0.47, 1.88, -6.2, -2.8, -0.4], "r²SCAN+rVV10": [0.58, 2.05, -8.1, -4.3, -1.6], "optB88-vdW": [0.36, 1.87, -6.2, -2.8, -0.3], "RPBE": [0.3, 1.81, -5.5, -2.2, 0.2], "bonds_at_the_saddle": "C–N 1.84 Å", "log10_prefactor": 13.7}, {"step": "CN* + H* → HCN*", "times": "11/6", "rev-vdW-DF2": [-0.02, 0.82, 4.6, 6.1, 7.2], "r²SCAN+rVV10": [0.11, 0.87, 4.0, 5.6, 6.8], "optB88-vdW": [-0.05, 0.84, 4.4, 5.9, 7.0], "RPBE": [-0.04, 0.81, 4.6, 6.1, 7.2], "bonds_at_the_saddle": "C–H 1.44 Å", "log10_prefactor": 13.3}, {"step": "HCN* → HCN(g)", "times": "11/6", "rev-vdW-DF2": [1.53, 1.53, 0.9, 3.6, 5.5], "r²SCAN+rVV10": [1.79, 1.79, -1.9, 1.4, 3.6], "optB88-vdW": [1.42, 1.42, 2.1, 4.7, 6.4], "RPBE": [0.79, 0.79, 8.8, 10.2, 11.1], "log10_prefactor": 17.1}, {"step": "F* + H* → HF*", "times": "7/6", "rev-vdW-DF2": [0.21, 0.78, 6.0, 7.4, 8.3], "r²SCAN+rVV10": [0.47, 0.97, 3.9, 5.6, 6.9], "optB88-vdW": [0.2, 0.79, 5.9, 7.3, 8.3], "RPBE": [-0.13, 0.68, 7.0, 8.2, 9.0], "bonds_at_the_saddle": "F–H 1.39 Å", "log10_prefactor": 14.2}, {"step": "HF* → HF(g)", "times": "3", "rev-vdW-DF2": [0.19, 0.19, 11.6, 11.8, 12.0], "r²SCAN+rVV10": [0.25, 0.25, 11.0, 11.3, 11.5], "optB88-vdW": [0.21, 0.21, 11.4, 11.6, 11.8], "RPBE": [0.05, 0.05, 13.0, 13.0, 13.0], "log10_prefactor": 13.5}, {"step": "2 H* → H2*, with no saddle by assumption", "times": "1/3", "note": "Many starts of H2* fell apart as they relaxed on the learned potential PET-MAD, so the simulation lets it split and rejoin with no saddle, beside any path that has one. DFT didn't test that.", "reaction_energy_eV": {"rev-vdW-DF2": 0.57, "r²SCAN+rVV10": 0.62, "optB88-vdW": 0.53, "RPBE": 0.53}}, {"step": "H2* → H2(g)", "times": "1/3", "rev-vdW-DF2": [0.47, 0.47, 9.4, 10.2, 10.7], "r²SCAN+rVV10": [0.65, 0.65, 7.4, 8.6, 9.3], "optB88-vdW": [0.39, 0.39, 10.3, 10.9, 11.3], "RPBE": [0.22, 0.22, 12.0, 12.3, 12.6], "log10_prefactor": 14.3}]}, {"dose": "H2", "sum": "1/3 H2(g) + 1/6 C* → 1/6 CH4(g)", "steps": [{"step": "H2(g) → H2*", "times": "1/3", "rev-vdW-DF2": [-0.47, 0.0, 5.8, 5.7, 5.7], "r²SCAN+rVV10": [-0.65, 0.0, 5.8, 5.7, 5.7], "optB88-vdW": [-0.39, 0.0, 5.8, 5.7, 5.7], "RPBE": [-0.22, 0.0, 5.8, 5.7, 5.7]}, {"step": "H2* → 2 H*", "times": "1/3", "rev-vdW-DF2": [-0.57, 0.02, 13.0, 13.1, 13.1], "r²SCAN+rVV10": [-0.62, 0.01, 13.0, 13.1, 13.1], "optB88-vdW": [-0.53, 0.04, 13.0, 13.1, 13.1], "RPBE": [-0.53, 0.03, 13.0, 13.1, 13.1], "bonds_at_the_saddle": "H–H 1.17 Å", "log10_prefactor": 13.3}, {"step": "C* + H* → CH*", "times": "1/6", "rev-vdW-DF2": [-0.28, 0.74, 5.5, 6.9, 7.8], "r²SCAN+rVV10": [-0.17, 0.82, 4.7, 6.2, 7.3], "optB88-vdW": [-0.35, 0.74, 5.5, 6.9, 7.9], "RPBE": [-0.37, 0.73, 5.6, 7.0, 8.0], "bonds_at_the_saddle": "C–H 1.61 Å", "log10_prefactor": 13.4}, {"step": "CH* + H* → CH2*", "times": "1/6", "rev-vdW-DF2": [0.59, 0.64, 6.3, 7.5, 8.4], "r²SCAN+rVV10": [0.65, 0.69, 5.7, 7.1, 8.0], "optB88-vdW": [0.56, 0.64, 6.3, 7.6, 8.4], "RPBE": [0.55, 0.62, 6.6, 7.8, 8.6], "bonds_at_the_saddle": "C–H 1.44 Å", "log10_prefactor": 13.2}, {"step": "CH2* + H* → CH3*", "times": "1/6", "rev-vdW-DF2": [0.18, 0.59, 6.7, 7.9, 8.7], "r²SCAN+rVV10": [0.23, 0.64, 6.1, 7.4, 8.3], "optB88-vdW": [0.12, 0.58, 6.8, 7.9, 8.8], "RPBE": [0.14, 0.58, 6.8, 7.9, 8.8], "bonds_at_the_saddle": "C–H 1.58 Å", "log10_prefactor": 13.1}, {"step": "CH3* + H* → CH4*", "times": "1/6", "rev-vdW-DF2": [0.05, 0.67, 6.7, 8.0, 9.0], "r²SCAN+rVV10": [0.22, 0.79, 5.3, 6.9, 8.1], "optB88-vdW": [-0.15, 0.57, 7.7, 8.9, 9.8], "RPBE": [-0.47, 0.44, 9.0, 10.0, 10.7], "bonds_at_the_saddle": "C–H 1.55 Å", "log10_prefactor": 13.9}, {"step": "CH4* → CH4(g)", "times": "1/6", "rev-vdW-DF2": [0.14, 0.14, 11.2, 11.3, 11.3], "r²SCAN+rVV10": [0.21, 0.21, 10.6, 10.8, 10.9], "optB88-vdW": [0.19, 0.19, 10.8, 10.9, 11.0], "RPBE": [-0.11, 0.0, 13.0, 13.1, 13.1], "log10_prefactor": 12.6}]}]}, "competing_reactions": {"fastest_steps_of_each_reactant_and_ligand": {"Rh(hfac)(CO)2*": [{"step": "Rh(hfac)(CO)2* → Rh(hfac)(CO)* + CO*", "rev-vdW-DF2": [0.09, 0.4, 9.3, 10.0, 10.6], "r²SCAN+rVV10": [0.2, 0.44, 8.9, 9.7, 10.3], "optB88-vdW": [0.09, 0.38, 9.5, 10.2, 10.7], "RPBE": [-0.15, 0.27, 10.7, 11.2, 11.6], "bonds_at_the_saddle": "Rh–C 2.93 Å", "log10_prefactor": 13.5}, {"step": "Rh(hfac)(CO)2* → Rh(CO)2* + hfac*", "values": "as above"}, {"step": "Rh(hfac)(CO)2* → Rh(CF3C(O)CC(CF3)O)(CO)2* + H*", "rev-vdW-DF2": [0.29, 1.36, 0.4, 2.7, 4.3], "r²SCAN+rVV10": [0.29, 1.48, -0.8, 1.7, 3.5], "optB88-vdW": [0.41, 1.49, -0.9, 1.6, 3.4], "RPBE": [0.26, 1.28, 1.3, 3.4, 5.0], "bonds_at_the_saddle": "C–H 1.58 Å", "log10_prefactor": 14.7}, {"step": "Rh(hfac)(CO)2* → Rh(hfac)(CO)2(g)", "rev-vdW-DF2": [3.38, 3.38, -16.6, -10.3, -5.9], "r²SCAN+rVV10": [4.25, 4.25, -25.9, -17.9, -12.4], "optB88-vdW": [3.41, 3.41, -16.9, -10.5, -6.1], "RPBE": [0.41, 0.41, 13.0, 13.1, 13.1], "log10_prefactor": 19.5}], "NH3*": [{"step": "NH3* + F* → NH2* + HF*", "values": "as above"}, {"step": "NH3* → NH3(g)", "rev-vdW-DF2": [1.14, 1.14, 4.3, 6.2, 7.5], "r²SCAN+rVV10": [1.26, 1.26, 3.0, 5.1, 6.5], "optB88-vdW": [1.13, 1.13, 4.4, 6.2, 7.5], "RPBE": [0.59, 0.59, 10.1, 11.0, 11.6], "log10_prefactor": 16.2}, {"step": "hfac* + NH3* → Hhfac* + NH2*", "rev-vdW-DF2": [0.2, 0.83, 4.0, 5.5, 6.5], "r²SCAN+rVV10": [0.19, 0.87, 3.6, 5.1, 6.2], "optB88-vdW": [0.24, 0.83, 4.1, 5.5, 6.5], "RPBE": [0.3, 0.89, 3.4, 4.9, 6.0], "bonds_at_the_saddle": "N–H 2.20 Å, O–H 1.00 Å", "log10_prefactor": 12.8}, {"step": "NH3* → NH2* + H*", "rev-vdW-DF2": [0.13, 1.37, -0.7, 1.6, 3.2], "r²SCAN+rVV10": [0.05, 1.38, -0.8, 1.5, 3.1], "optB88-vdW": [0.19, 1.42, -1.3, 1.1, 2.7], "RPBE": [0.29, 1.52, -2.3, 0.2, 2.0], "bonds_at_the_saddle": "N–H 1.43 Å", "log10_prefactor": 13.6}], "H2*": [{"step": "H2* → 2 H*", "values": "as above"}, {"step": "H2* → H2(g)", "values": "as above"}], "CO*": [{"step": "CO* → CO(g)", "values": "as above"}, {"step": "CO* → C* + O*", "rev-vdW-DF2": [0.96, 2.8, -16.9, -11.8, -8.2], "r²SCAN+rVV10": [0.79, 2.83, -17.2, -12.1, -8.4], "optB88-vdW": [1.0, 2.84, -17.4, -12.2, -8.5], "RPBE": [1.24, 3.04, -19.5, -13.9, -10.0], "bonds_at_the_saddle": "C–O 1.86 Å", "log10_prefactor": 12.8}], "hfac*": [{"step": "hfac* → CHC(CF3)O* + CF3CO*", "values": "as above"}, {"step": "hfac* → CF3C(O)CC(CF3)O* + H*", "rev-vdW-DF2": [0.19, 0.84, 6.0, 7.4, 8.3], "r²SCAN+rVV10": [0.27, 0.91, 5.3, 6.8, 7.8], "optB88-vdW": [0.23, 0.94, 5.0, 6.5, 7.6], "RPBE": [-0.14, 0.83, 6.2, 7.5, 8.4], "bonds_at_the_saddle": "C–H 1.66 Å", "log10_prefactor": 14.8}, {"step": "hfac* + NH3* → Hhfac* + NH2*", "values": "as above"}]}, "the_precursor_alone": {"about": "One dose and purge of the precursor on the clean face at 400 °C, in rev-vdW-DF2's simulation.", "gases_given_off_less_taken_up_per_nm2": {"CO(g)": 10, "Rh(hfac)(CO)2(g)": -3.1, "CF3CHO(g)": 2.0, "HF(g)": 0.38, "H2(g)": 0.37}, "left_on_each_nm2": {"CF*": 5.8, "F*": 2.0, "CF3*": 1.5}, "one_of_its_routes": "Rh(hfac)(CO)2(g) → Rh(s) + CF3CHO(g) + 1/2 CF3* + 3 CO(g) + 3/2 CF*", "steps": [{"step": "Rh(hfac)(CO)2(g) → Rh(hfac)(CO)2*", "values": "as above"}, {"step": "Rh(hfac)(CO)2* → Rh(hfac)(CO)* + CO*", "values": "as above"}, {"step": "Rh(hfac)(CO)* → Rh(CO)* + hfac*", "rev-vdW-DF2": [0.21, 5.8, 7.0, 7.9], "r²SCAN+rVV10": [0.14, 0.6, 6.5, 7.6, 8.3], "optB88-vdW": [0.28, 0.72, 5.1, 6.4, 7.4], "RPBE": [0.25, 0.81, 4.2, 5.7, 6.7], "bonds_at_the_saddle": "Rh–O 2.77 Å", "log10_prefactor": 12.8}, {"step": "hfac* → CF3C(O)CC(CF3)O* + H*", "values": "as above"}, {"step": "CF3C(O)CC(CF3)O* → CC(CF3)O* + CF3CO*", "rev-vdW-DF2": [-0.26, 0.64, 6.4, 7.5, 8.3], "r²SCAN+rVV10": [-0.39, 0.61, 6.8, 7.8, 8.5], "optB88-vdW": [-0.15, 0.74, 5.4, 6.7, 7.6], "RPBE": [-0.13, 0.85, 4.2, 5.6, 6.7], "bonds_at_the_saddle": "C–C 1.95 Å", "log10_prefactor": 13.1}, {"step": "CC(CF3)O* → CF3CO* + C*", "values": "as above"}, {"step": "CF3CO* + H* → CF3CHO*", "values": "as above"}, {"step": "CF3CHO* → CF3CHO(g)", "values": "as above"}, {"step": "CF3CO* → CF3* + CO*", "values": "as above"}, {"step": "CF3* → CF2* + F*", "times": "1/2", "values": "as above"}, {"step": "Rh(CO)* → Rh* + CO*", "values": "as above"}, {"step": "CF2* → CF* + F*", "times": "1/2", "values": "as above"}, {"step": "CO* → CO(g)", "times": "3", "values": "as above"}, {"step": "C* + F* → CF*", "values": "as above"}, {"step": "Rh* → Rh(s)", "values": "as above"}]}, "by_thermodynamics": {"about": "Each reactant's most favourable overall reaction by itself or with the film, whatever its rate, among the calculated solids and this network's gases, by rev-vdW-DF2's free energy at 300 °C.", "Rh(hfac)(CO)2": {"reaction": "Rh(hfac)(CO)2(g) → RhF3(s) + 4 C(s) + CHF3(g) + 2 CO2(g)", "electronic energy, and free energy at 200, 300 and 400 °C with each gas at 1 bar, in eV": {"rev-vdW-DF2": [-2.44, -3.49, -3.69, -3.89], "r²SCAN+rVV10": [-2.92, -3.97, -4.17, -4.37], "optB88-vdW": [-2.77, -3.82, -4.02, -4.22], "RPBE": [-1.55, -2.6, -2.8, -3.0]}, "agreement": "The functionals agree on the sign at 300 °C, where they differ by up to 1.37 eV, or 37% of its mean size."}, "NH3": {"reaction": "NH3(g) → 3/2 H2(g) + 1/2 N2(g)", "electronic energy, and free energy at 200, 300 and 400 °C with each gas at 1 bar, in eV": {"rev-vdW-DF2": [0.84, -0.01, -0.12, -0.24], "r²SCAN+rVV10": [0.99, 0.14, 0.03, -0.09], "optB88-vdW": [0.77, -0.08, -0.19, -0.31], "RPBE": [0.8, -0.05, -0.16, -0.28]}, "agreement": "The functionals disagree on the sign at 300 °C, where they differ by up to 0.22 eV, or 176% of its mean size."}, "H2": "none"}, "decomposition_in_the_gas": {"method": "Single points in Gaussian bases in our DFT code, on PBE0-D3(BJ) structures, for the single steps that a search with the learned potential OrbMol-v2 found likeliest. Saddles have transition-state theory's rates, and bonds that break without one a ceiling, from rejoining at every collision. The rates are for 10 Pa of the vapour in 100 Pa of N2, and are forward ones alone, so less is lost where the products rejoin. Surfaces, chains and routes of several steps aren't counted, and can be far faster. Against 5 measured rates of silanes' and aluminium alkyls' eliminations at high pressure, the rates were off by a mean factor of 18.1 in ωB97M-V, 19.8 in PBE0-D3(BJ) and 86.0 in r²SCAN-D4. As free-energy barriers, in ωB97M-V, 8 differences between them of over 0.2 eV (0.68 on average) were 29% off, and 100% had the right sign. So ωB97M-V missed our pass mark (tenfold, with differences under 50% off and 85% right in sign). No transition metal's rate was checked, nor the slowing at low pressure. These rates aren't in the simulation.", "Rh(hfac)(CO)2": {"fastest_at_400_°C": "Rh(hfac)(CO)2 → Rh(hfac)(CO) + CO", "log10 of a ceiling on the calculated channels' forward rate per second at 200, 300 and 400 °C": {"ωB97M-V": [-3.6, 0.2, 2.9], "PBE0-D3(BJ)": [-6.6, -2.2, 0.8], "r²SCAN-D4": [-8.3, -3.6, -0.4], "ωB97M(2)": [-6.4, -2.1, 1.0], "CCSD(T)": [-5.9, -1.6, 1.3]}}, "NH3": {"fastest_at_400_°C": "NH3 → NH2 + H", "log10 of a ceiling on the calculated channels' forward rate per second at 200, 300 and 400 °C": {"ωB97M-V": [-38.2, -29.6, -23.6], "PBE0-D3(BJ)": [-36.8, -28.6, -22.7], "r²SCAN-D4": [-36.3, -28.1, -22.3], "ωB97M(2)": [-38.4, -29.8, -23.8], "CCSD(T)": [-37.9, -29.4, -23.5]}}, "H2": {"fastest_at_400_°C": "H2 → 2 H", "log10 of a ceiling on the calculated channels' forward rate per second at 200, 300 and 400 °C": {"ωB97M-V": [-39.8, -31.6, -25.8], "PBE0-D3(BJ)": [-38.0, -30.1, -24.5], "r²SCAN-D4": [-39.4, -31.3, -25.6], "ωB97M(2)": [-39.8, -31.6, -25.8], "CCSD(T)": [-40.2, -31.9, -26.1]}}}}, "simulated_growth": {"about": "Simulated every 25 °C. Growth is the metal's atoms a nm² in the last cycle, and counts from 0.15. It's unlimited, as in chemical vapour deposition, if it's over 30 or if a dose of the precursor by itself still deposits over a quarter as much after 200 to 1,900 s of it, on the shared steps, which lack any traps or routes that this cycle's add. That deposit may then still be changing, by tenfold or more. What one reactant deposits otherwise is named at about that share, and etching is a net loss of the metal. Such rates assume an endless supply of gas. Self-limited growth needn't be saturated, since the cycle may clear the residues that stop a reactant by itself. A window is where growth is self-limited, the metal's share of the deposit is within 9 at.% of the film's, the precursor doesn't go on depositing with its residues, and no foreign solid is named. One is named only if it's favoured at the end of every dose (in unlimited growth, of the precursor's), among the elements and the incomplete set of compounds, nearly all binary, that were calculated. The face also has to hold over one atom a nm² of each of its foreign elements, even if only in whole ligands, so a solid may be favoured within a window too. Of several, the one that gains most for each of its atoms is named, though another may be more stable. Where the cycles swing, and no solid passes that test in all of them, one that passes it in over half of them is named. All four functionals put every checked deposition from a halide, a carbonyl or RuO4 too far uphill, by about half of its enthalpy's mean size, so a lack of growth, or etching, may be false even where they agree.", "doubt": "The precursor's carbon has no sink in the model's main runs, so any that stays shuts the face, and limits the growth by assumption. A lack of deposition by the precursor alone, or a window's upper end, is therefore no sign that it's stable. In the other limit, if its carbon can also become graphite with no barrier, which may be too easy, the precursor alone still stops up to 650 °C in rev-vdW-DF2. Other residues, or fragments that don't reach bare C, can still shut the face, so that is no sign of stability either. At 300 to 325 °C in RPBE the cycles don't settle, but swing, and their mean is given. Such swings need the model's uniform layer, and may not be real.", "rev-vdW-DF2": {"outcomes": {"50 to 100 °C": "no growth of Rh, with solid C favoured", "125 to 150 °C": "self-limited growth, with solid C favoured", "175 to 650 °C": "self-limited growth"}, "°C": [100, 150, 200, 250, 300, 350, 400], "Rh in a cycle": [0.019, 0.93, 1.2, 3.2, 3.6, 3.3, 3.1], "Rh from the precursor alone, with no sink for its carbon": [0, 0, 0, 0, 0, 0, 0], "Rh from the precursor alone, if its residues can form solids, and its carbon graphite, with no barrier": [0, 0, 0, 0, 0, 0, 0], "still_changing_in_the_last_cycle": "200 °C", "C left in broken ligands by its first dose": [6.3, 7.3, 10, 12, 7.9, 7.4, 7.3], "at_100_°C_where_the_cycles_give_no_growth": {"left_on_each_nm2": {"CO*": 12, "H*": 0.15, "N*": 0.054}, "most_limiting_step": "CO* → CO(g), in the dose and purge of NH3. Its barrier on the bare face is 2.10 eV. Made ten times faster both ways, it raises the growth a few cycles later from 0.019 to 0.088, the most of 16 tried that pile up no residue. Over the last 20 of 200 more cycles the mean growth is 0.1 with that haste, and 0.019 without."}}, "r²SCAN+rVV10": {"outcomes": {"50 to 100 °C": "no growth of Rh, with solid C favoured", "125 to 150 °C": "no growth of Rh", "175 to 650 °C": "self-limited growth"}, "°C": [100, 150, 200, 250, 300, 350, 400], "Rh in a cycle": [0, 0.042, 1.5, 3.2, 3.9, 3.8, 3.6], "Rh from the precursor alone, with no sink for its carbon": [0.015, 0.0063, 0, 0, 0, 0, 0], "Rh from the precursor alone, if its residues can form solids, and its carbon graphite, with no barrier": [0.026, 0.0074, 0, 0, 0, 0, 0], "C left in broken ligands by its first dose": [6.9, 7.1, 8.1, 12, 12, 7.8, 7.6], "at_150_°C_where_the_cycles_give_no_growth": {"left_on_each_nm2": {"CO*": 12, "H*": 1.2, "N*": 0.57}, "most_limiting_step": "CO* → CO(g), in the dose and purge of Rh(hfac)(CO)2. Its barrier on the bare face is 2.30 eV. Made ten times faster both ways, it raises the growth a few cycles later from 0.042 to 0.26, the most of 18 tried that pile up no residue. Over the last 20 of 200 more cycles the mean growth is 0.26 with that haste, and 0.042 without."}}, "optB88-vdW": {"outcomes": {"50 to 100 °C": "no growth of Rh, with solid C favoured", "125 °C": "self-limited growth, with solid C favoured", "150 to 200 °C": "self-limited growth", "225 to 250 °C": "self-limited growth, with solid C favoured", "275 to 650 °C": "self-limited growth"}, "°C": [100, 150, 200, 250, 300, 350, 400], "Rh in a cycle": [0.071, 1.4, 0.93, 2.9, 3.3, 3.1, 2.9], "Rh from the precursor alone, with no sink for its carbon": [0, 0, 0, 0, 0, 0, 0], "Rh from the precursor alone, if its residues can form solids, and its carbon graphite, with no barrier": [0.0059, 0, 0, 0, 0, 0, 0], "still_changing_in_the_last_cycle": "175 to 200 °C", "C left in broken ligands by its first dose": [6.5, 8.0, 11, 11, 7.4, 7.2, 7.1], "at_100_°C_where_the_cycles_give_no_growth": {"left_on_each_nm2": {"CO*": 11, "CC(CF3)O*": 0.2, "NH*": 0.066}, "most_limiting_step": "CO* → CO(g), in the dose and purge of NH3. Its barrier on the bare face is 2.00 eV. Made ten times faster both ways, it raises the growth a few cycles later from 0.072 to 0.21, the most of 15 tried that pile up no residue. Over the last 20 of 200 more cycles the mean growth is 0.21 with that haste, and 0.072 without."}}, "RPBE": {"outcomes": {"50 to 125 °C": "no growth of Rh", "150 to 275 °C": "no growth of Rh, with solid C favoured", "300 to 650 °C": "self-limited growth"}, "°C": [100, 150, 200, 250, 300, 350, 400], "Rh in a cycle": [0, 0.029, 0.013, 0.072, 0.19, 0.3, 0.4], "Rh from the precursor alone, with no sink for its carbon": [0, 0, 0, 0, 0, 0, 0], "Rh from the precursor alone, if its residues can form solids, and its carbon graphite, with no barrier": [0, 0, 0, 0, 0, 0, 0], "where_the_layer_swings_from_cycle_to_cycle_so_that_the_last_ones'_mean_is_given": "300 to 325 °C", "C left in broken ligands by its first dose": [0.51, 0.56, 0.65, 1.6, 1.7, 1.5, 1.4], "at_275_°C_where_the_cycles_give_no_growth": {"left_on_each_nm2": {"N*": 1.3, "C*": 0.98, "CF*": 0.31}, "most_limiting_step": "CH3* + H* → CH4*, in the dose and purge of H2. Its barrier on the bare face is 0.44 eV. Made ten times faster both ways, it raises the growth a few cycles later from 0.12 to 0.38, the most of 22 tried that pile up no residue. Over the last 20 of 200 more cycles the mean growth is 0.37 with that haste, and 0.12 without."}}, "rev-vdW-DF2, if every adsorbate crowds every other": {"50 to 100 °C": "no growth of Rh, with solid C favoured", "125 °C": "self-limited growth, with solid C favoured", "150 °C": "self-limited growth", "175 to 200 °C": "self-limited growth, with solid C favoured", "225 °C": "no growth of Rh", "250 to 275 °C": "no growth of Rh, with solid C favoured", "300 °C": "self-limited growth, with solid C favoured", "325 to 650 °C": "self-limited growth"}}, "one_simulated_cycle": {"about": "Cycle 4 of rev-vdW-DF2's simulation at 300 °C, on each nm². Only the largest amounts are given.", "doses": [{"dose": "Rh(hfac)(CO)2", "gases_given_off_less_taken_up": {"CO(g)": 11, "Rh(hfac)(CO)2(g)": -3.6, "CF3CHO(g)": 3.2, "H2(g)": 0.19, "HF(g)": 0.052}, "left_after_its_purge": {"CF*": 6.2, "F*": 1.4, "N*": 1.3, "CF3*": 1.2, "CF3CO*": 0.24}}, {"dose": "NH3", "gases_given_off_less_taken_up": {"HF(g)": 10, "NH3(g)": -8.6, "H2(g)": 6.1, "HCN(g)": 3.6, "CO(g)": 0.19, "CF3CHO(g)": 0.039}, "left_after_its_purge": {"N*": 4.6, "CF*": 1.8, "CN*": 1.7, "C*": 0.56}}, {"dose": "H2", "gases_given_off_less_taken_up": {"H2(g)": -11, "NH3(g)": 3.3, "CH4(g)": 2.3, "HF(g)": 1.8, "HCN(g)": 1.7}, "left_after_its_purge": {"N*": 1.3}}]}, "simulated_window_up_to_400_°C": {"rev-vdW-DF2": "175 to 400 °C", "r²SCAN+rVV10": "175 to 400 °C", "optB88-vdW": "150 to 200 and 275 to 400 °C", "RPBE": "300 to 400 °C", "agreement": "All have one, and share 300 to 400 °C.", "rev-vdW-DF2, if every adsorbate crowds every other": "150 and 325 to 400 °C", "what the precursor's own deposition leaves of each window if its carbon can also become graphite with no barrier": {"rev-vdW-DF2": "175 to 400 °C", "r²SCAN+rVV10": "175 to 400 °C", "optB88-vdW": "150 to 200 and 275 to 400 °C", "RPBE": "300 to 400 °C"}, "caveat": "Within rev-vdW-DF2's window, a long dose of the precursor by itself favours solid RhF3. It might go on decomposing on that solid, which the model can't show, so a real window may end far lower.", "solids_within_a_cycle": "At 300 °C rev-vdW-DF2 favours solid C after Rh(hfac)(CO)2, by 0.70 eV an atom; and C after NH3, by 0.37 eV an atom. The model keeps such atoms on top, for another dose to remove, so a real film may be less pure, or that solid.", "self-limited growth, without the window's other conditions": {"rev-vdW-DF2": "125 to 400 °C", "r²SCAN+rVV10": "175 to 400 °C", "optB88-vdW": "125 to 400 °C", "RPBE": "300 to 400 °C"}}}